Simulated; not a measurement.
{"formula": "CaPtSn", "space_group": "Pnma", "property": "vacancy", "of": {"defect": "Sn vacancy", "charge": 0}, "method": {"name": "r²SCAN supercell, relaxed in a fixed cell", "program": "dft", "known_error": "In 25 pure metals the vacancy's energy was 0.3 eV from the measured one on average and up to 1.1 eV off; no alloy or metallic compound was checked, and of magnetic compounds only two oxides, whose O vacancies were 0.3 and 0.9 eV too high."}, "notes": ["It is in a supercell of 48 atoms that repeats every 10.8 Å.", "In the compound the chemical potential of Sn is at most its element's, and wherever it is lower, the vacancy costs less by as much.", "The values leave out spin–orbit coupling."], "structure": {"cell": {"a": 7.352, "b": 4.607, "c": 7.93}, "sites": [["Ca", "4c", 0.0186, 0.25, 0.187], ["Pt", "4c", 0.2909, 0.25, 0.8961], ["Sn", "4c", 0.1681, 0.25, 0.5755]], "relaxed_in": "r²SCAN", "starting_structure": "a calculated one from the Materials Project"}, "values": {"formation_energy_with_its_atom_put_in_its_element_eV": 2.29, "the_same_with_no_atom_moved_eV": 2.7, "element_as": "grey Sn (space group Fd-3m)", "change_of_net_moment_muB": 0.0}, "ground_state": {"method": "r²SCAN", "program": "dft", "energy_above_hull_meV_per_atom": 0, "magnetic_order": "none"}, "notes_on_the_results": {"notes": ["Relaxing moves the nearest atoms: 4 Pt by 0.13 to 0.28 Å outwards.", "A learned potential (PET-OMat) gave DFT its first guess, and found no other low minimum by pushing the atoms around this vacancy."]}, "run_times": {"this_property": ["The learned potential PET-OMat, relaxations of a supercell with a vacancy (47 atoms, 1 defect position): 27 s on 16 vCPUs (AMD EPYC).", "r²SCAN relaxation in a fixed cell, 2 runs (16 k-points): 63 s (47 atoms, 5 steps) and 1.8 min (48 atoms, 4 steps) on 16 vCPUs (Intel Xeon).", "r²SCAN single point, 4 runs (47 atoms): from 32 s (16 k-points) to 2.9 min (128 k-points) on 16 vCPUs (Intel Xeon), summing to 5.8 min.", "r²SCAN single point, 2 runs (12 atoms): 15 s (64 k-points) and 65 s (512 k-points) on 4 vCPUs (Intel Xeon).", "Together these used 2.5 vCPU-hours.", "Its runs, timed or not, include those on the perfect crystal, but not any shared ones behind its element's energy."]}}